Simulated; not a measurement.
{"material": "amorphous Al₀.₈Hf₀.₂O₁.₆ on GaN", "family": "amorphous insulators on GaN and silicon carbide", "design": {"channel": "GaN", "host": "Al", "guest": "Hf", "share": 0.2, "nitrogen": 0}, "what": "one cell of amorphous Al₀.₈Hf₀.₂O₁.₆", "formula": "Al36Hf9O72", "method": "Quenched from the melt with the learned potential PET-MAD, which also gave the vibrations, and relaxed with its cell in r²SCAN (our DFT code). The gap with vibrations is from one snapshot, so its difference from the gap at rest is noisy. A gap is at Γ. It passes over one filled level for every 20 anions, and up to as many empty ones that are spread over fewer than ten atoms. Our DFT code is version 0.2.0, and VASP is version 6.6.1, in our patched build r10. PET-MAD gives forces in two ways, as the gradient of its energy and by a quicker direct prediction, which needn't agree with it. This cell was quenched with the gradient, and the glasses in the method's own check against measurements with the direct forces. The optical permittivity is from r²SCAN in VASP.", "check_against_measurements": {"summary": "Barriers for holes were compared with 18 photoemission values from three groups, mostly of simple oxides on GaN. A change of insulator within one group's values was 0.63 eV off, against 1.03 eV for predicting no change, but among the metal oxides alone it was hardly better than predicting no change. Barriers for electrons failed the same check (1.6 eV off, no better than no change), and oxynitrides, the interface's own dipole and the other properties are unchecked.", "properties": {"barrier for holes": {"bar": "missed, with an error in a change of 0.63 eV, where 0.5 was allowed and predicting no change gives 1.03", "least_change_taken_as_resolved": "0.65 eV"}}, "failed": {"barrier for electrons": "an error in a change of 1.63 eV, against a bar of 0.50 and 1.60 for predicting no change"}}, "known_limit": "Against 12 measured cases on GaN and SiC, ten of this method's conduction edges were within about 0.8 eV, as often high as low. MgO's was about 3 eV too low, and that of an oxide of Al and Ti 1.5 eV too high. So a change in the barrier for electrons between insulators was no better than predicting none.", "caveats": ["By our own rule, a cell is partly crystallised if its cations' strongest Bragg peak is over half a perfect crystal's. Glassy ones have 0.15 to 0.4 of it, and some lie between.", "The hybrid's gaps of these glasses can miss those of real films by about 2 eV either way. Silica's is 9.9 eV against a measured 8.9 (Afanas'ev and Stesmans, 2000), and MgO's barriers on GaN are 2.3 eV for holes and 0.1 for electrons, against a measured 1.2 and 2.8 (Supardan and colleagues, 2019)."], "quench_ps": 14.1, "partly_crystallised": false, "density_g_cm3": 4.592, "optical_permittivity_zz": 3.061, "gap_ev": {"r2scan": 4.687, "hse06": 5.753, "dielectric_dependent_pbe0": 7.261, "dielectric_dependent_pbe0_with_vibrations": 7.062}, "cations": {"Al": {"anions_around": 4.528, "median_bond_angstrom": 1.801}, "Hf": {"anions_around": 6.778, "median_bond_angstrom": 2.123}}, "largest_force_left_ev_angstrom": 0.031, "structure_from_learned_potential": {"lattice_angstrom": [[11.071, 0.0, 0.0], [0.0, 11.071, 0.0], [0.0, 0.0, 11.071]], "sites_fractional": [["Al", 0.9625, 0.3036, 0.3034], ["O", 0.4689, 0.6116, 0.0557], ["Al", 0.5945, 0.3749, 0.1277], ["O", 0.0707, 0.0315, 0.4088], ["O", 0.7417, 0.3747, 0.6217], ["O", 0.8263, 0.9992, 0.4726], ["O", 0.2128, 0.5948, 0.9681], ["Al", 0.8835, 0.0529, 0.1025], ["O", 0.4982, 0.3669, 0.7268], ["Al", 0.2186, 0.6238, 0.2712], ["O", 0.4551, 0.5664, 0.4129], ["O", 0.895, 0.3926, 0.1912], ["O", 0.7275, 0.7661, 0.603], ["O", 0.8933, 0.9578, 0.9657], ["Al", 0.1143, 0.893, 0.6803], ["O", 0.0543, 0.5349, 0.818], ["O", 0.9055, 0.1285, 0.255], ["O", 0.6256, 0.158, 0.8773], ["O", 0.2231, 0.6165, 0.4336], ["O", 0.4668, 0.8956, 0.0083], ["O", 0.7078, 0.7595, 0.9705], ["O", 0.0267, 0.4171, 0.4027], ["O", 0.85, 0.1889, 0.0279], ["O", 0.3383, 0.7169, 0.2227], ["O", 0.09, 0.213, 0.804], ["Al", 0.4369, 0.405, 0.3889], ["Hf", 0.1748, 0.219, 0.9762], ["O", 0.2376, 0.9861, 0.2618], ["Al", 0.6197, 0.0688, 0.2157], ["Al", 0.6089, 0.0626, 0.7613], ["Hf", 0.3656, 0.8875, 0.1694], ["O", 0.5075, 0.9646, 0.2656], ["Al", 0.3592, 0.9612, 0.8998], ["O", 0.9895, 0.9224, 0.1847], ["O", 0.0006, 0.3736, 0.6338], ["O", 0.8997, 0.7669, 0.8027], ["Al", 0.7311, 0.8158, 0.1174], ["Al", 0.8267, 0.5385, 0.165], ["O", 0.738, 0.9757, 0.1521], ["O", 0.0759, 0.6898, 0.2881], ["O", 0.0529, 0.357, 0.9823], ["Al", 0.5417, 0.7479, 0.9892], ["Al", 0.3353, 0.3884, 0.7395], ["O", 0.2607, 0.5106, 0.6619], ["Al", 0.877, 0.4135, 0.5129], ["O", 0.0379, 0.5919, 0.5669], ["O", 0.0732, 0.9479, 0.8288], ["O", 0.1277, 0.8372, 0.5112], ["Al", 0.5392, 0.1225, 0.481], ["O", 0.4763, 0.9722, 0.7675], ["Al", 0.7712, 0.6912, 0.4605], ["O", 0.8428, 0.5781, 0.7041], ["O", 0.0434, 0.7354, 0.0448], ["Al", 0.0223, 0.3611, 0.8003], ["Al", 0.5383, 0.8672, 0.3968], ["Al", 0.9723, 0.9256, 0.4834], ["Al", 0.98, 0.7645, 0.1914], ["Al", 0.2136, 0.1497, 0.723], ["Al", 0.8888, 0.3575, 0.0193], ["O", 0.7421, 0.9661, 0.7402], ["O", 0.8323, 0.708, 0.1902], ["Al", 0.0789, 0.0692, 0.2491], ["Al", 0.9024, 0.9303, 0.8021], ["Al", 0.7339, 0.9265, 0.5832], ["O", 0.6534, 0.1271, 0.3605], ["O", 0.4731, 0.4216, 0.2317], ["O", 0.5243, 0.3048, 0.474], ["O", 0.3993, 0.5331, 0.8447], ["O", 0.2215, 0.4918, 0.1888], ["O", 0.6038, 0.1534, 0.6272], ["O", 0.8074, 0.5413, 0.4432], ["O", 0.2106, 0.0162, 0.6336], ["O", 0.1196, 0.74, 0.7263], ["O", 0.915, 0.7765, 0.4373], ["O", 0.2815, 0.3688, 0.3957], ["O", 0.7207, 0.3706, 0.0246], ["O", 0.5499, 0.7402, 0.8217], ["Al", 0.6977, 0.215, 0.9966], ["O", 0.9599, 0.9335, 0.6436], ["Hf", 0.0767, 0.9131, 0.0012], ["Hf", 0.5296, 0.6174, 0.2392], ["Hf", 0.1487, 0.4304, 0.5357], ["O", 0.3163, 0.8191, 0.8289], ["O", 0.2574, 0.2827, 0.6434], ["Hf", 0.2534, 0.9781, 0.4494], ["Hf", 0.3353, 0.4647, 0.0273], ["O", 0.3834, 0.8287, 0.4284], ["O", 0.6315, 0.7373, 0.3779], ["O", 0.2543, 0.9321, 0.031], ["O", 0.1061, 0.2349, 0.267], ["O", 0.8577, 0.2739, 0.428], ["O", 0.5823, 0.7716, 0.1562], ["O", 0.0744, 0.0909, 0.0766], ["O", 0.5898, 0.9553, 0.5162], ["O", 0.3846, 0.7132, 0.6379], ["Al", 0.3625, 0.6756, 0.4886], ["Al", 0.5974, 0.3125, 0.615], ["O", 0.9054, 0.5365, 0.025], ["O", 0.3876, 0.0887, 0.4576], ["Hf", 0.7304, 0.7032, 0.7879], ["O", 0.2749, 0.3541, 0.8851], ["Al", 0.223, 0.34, 0.2484], ["O", 0.6679, 0.5267, 0.8274], ["Al", 0.8105, 0.1307, 0.3865], ["Al", 0.0653, 0.6972, 0.4534], ["Al", 0.535, 0.4542, 0.8597], ["Al", 0.9882, 0.6438, 0.7143], ["O", 0.6064, 0.2026, 0.1329], ["O", 0.6718, 0.5166, 0.1945], ["O", 0.2836, 0.2905, 0.108], ["O", 0.2858, 0.1026, 0.8644], ["Al", 0.784, 0.4435, 0.7568], ["Hf", 0.258, 0.6441, 0.7931], ["O", 0.4997, 0.3832, 0.9956], ["Al", 0.4472, 0.8191, 0.735], ["Al", 0.0502, 0.5802, 0.9764], ["O", 0.8707, 0.3552, 0.8483]]}, "structure_after_r2scan": {"lattice_angstrom": [[11.245, 0.026, 0.163], [0.026, 10.775, 0.167], [0.163, 0.167, 11.136]], "sites_fractional": [["Al", 0.9646, 0.3112, 0.3025], ["O", 0.4665, 0.6147, 0.0575], ["Al", 0.592, 0.3761, 0.1243], ["O", 0.0683, 0.0352, 0.4083], ["O", 0.7431, 0.3689, 0.6256], ["O", 0.8224, 0.0022, 0.479], ["O", 0.2107, 0.5905, 0.9613], ["Al", 0.887, 0.049, 0.1061], ["O", 0.4951, 0.3648, 0.7217], ["Al", 0.2193, 0.6268, 0.2735], ["O", 0.4499, 0.5626, 0.4153], ["O", 0.8923, 0.3966, 0.1902], ["O", 0.7261, 0.7639, 0.6034], ["O", 0.8946, 0.9527, 0.9693], ["Al", 0.1111, 0.896, 0.68], ["O", 0.0586, 0.5234, 0.8126], ["O", 0.9062, 0.1267, 0.255], ["O", 0.6386, 0.1702, 0.8707], ["O", 0.2214, 0.6147, 0.4346], ["O", 0.4664, 0.9015, 0.0092], ["O", 0.7086, 0.7585, 0.9682], ["O", 0.0326, 0.4208, 0.4], ["O", 0.8511, 0.1883, 0.0305], ["O", 0.3403, 0.7198, 0.2254], ["O", 0.0908, 0.217, 0.8121], ["Al", 0.4333, 0.3993, 0.3887], ["Hf", 0.1757, 0.2267, 0.9794], ["O", 0.2374, 0.994, 0.2617], ["Al", 0.6216, 0.0664, 0.2187], ["Al", 0.6116, 0.0655, 0.7662], ["Hf", 0.3651, 0.8942, 0.1708], ["O", 0.5064, 0.9641, 0.2669], ["Al", 0.3582, 0.9606, 0.902], ["O", 0.9898, 0.9189, 0.1835], ["O", 0.9983, 0.3654, 0.6262], ["O", 0.8999, 0.7653, 0.8004], ["Al", 0.7341, 0.815, 0.1118], ["Al", 0.818, 0.5386, 0.1523], ["O", 0.74, 0.9746, 0.1542], ["O", 0.0781, 0.6934, 0.2916], ["O", 0.0556, 0.3702, 0.9979], ["Al", 0.5442, 0.7514, 0.9895], ["Al", 0.3352, 0.3883, 0.7339], ["O", 0.2702, 0.5164, 0.6505], ["Al", 0.8775, 0.4114, 0.5147], ["O", 0.0396, 0.5925, 0.5708], ["O", 0.0723, 0.9493, 0.8291], ["O", 0.1256, 0.8388, 0.514], ["Al", 0.5379, 0.1212, 0.4827], ["O", 0.4775, 0.9796, 0.7727], ["Al", 0.7698, 0.6939, 0.4605], ["O", 0.8477, 0.5727, 0.7097], ["O", 0.046, 0.7253, 0.0476], ["Al", 0.0185, 0.3595, 0.7861], ["Al", 0.5315, 0.865, 0.4009], ["Al", 0.9688, 0.9314, 0.4882], ["Al", 0.9796, 0.7566, 0.1911], ["Al", 0.2102, 0.148, 0.7282], ["Al", 0.8884, 0.3578, 0.0196], ["O", 0.7394, 0.9617, 0.7428], ["O", 0.8322, 0.7049, 0.1877], ["Al", 0.0767, 0.0697, 0.2479], ["Al", 0.9032, 0.9313, 0.805], ["Al", 0.7248, 0.9283, 0.5858], ["O", 0.6541, 0.1267, 0.3599], ["O", 0.472, 0.4182, 0.2325], ["O", 0.5249, 0.3036, 0.4755], ["O", 0.4024, 0.5382, 0.8419], ["O", 0.2252, 0.4961, 0.1887], ["O", 0.6069, 0.1493, 0.6249], ["O", 0.8089, 0.5418, 0.4483], ["O", 0.2098, 0.0191, 0.6331], ["O", 0.1201, 0.7395, 0.7291], ["O", 0.9149, 0.7799, 0.4404], ["O", 0.28, 0.3622, 0.3939], ["O", 0.7223, 0.3737, 0.0256], ["O", 0.5538, 0.7448, 0.8227], ["Al", 0.702, 0.2149, 0.9969], ["O", 0.962, 0.9432, 0.6468], ["Hf", 0.0785, 0.9083, 0.0008], ["Hf", 0.5268, 0.6183, 0.241], ["Hf", 0.1496, 0.432, 0.5316], ["O", 0.3198, 0.8196, 0.8291], ["O", 0.2527, 0.2847, 0.6447], ["Hf", 0.2516, 0.9813, 0.4485], ["Hf", 0.3391, 0.4702, 0.0256], ["O", 0.3771, 0.827, 0.4289], ["O", 0.6298, 0.7365, 0.38], ["O", 0.2526, 0.9252, 0.0337], ["O", 0.1035, 0.2386, 0.2613], ["O", 0.8593, 0.2757, 0.4259], ["O", 0.5863, 0.7716, 0.1535], ["O", 0.0752, 0.0906, 0.075], ["O", 0.5829, 0.9505, 0.5191], ["O", 0.3903, 0.7195, 0.6386], ["Al", 0.3568, 0.6689, 0.4967], ["Al", 0.5992, 0.3125, 0.6124], ["O", 0.8978, 0.5378, 0.0126], ["O", 0.3892, 0.088, 0.4566], ["Hf", 0.7323, 0.7021, 0.7883], ["O", 0.2789, 0.3565, 0.8829], ["Al", 0.2238, 0.3399, 0.2476], ["O", 0.6648, 0.521, 0.8229], ["Al", 0.8085, 0.1327, 0.3839], ["Al", 0.0626, 0.7005, 0.4541], ["Al", 0.5315, 0.4496, 0.8524], ["Al", 0.9897, 0.642, 0.7182], ["O", 0.6052, 0.2, 0.1296], ["O", 0.6668, 0.5164, 0.192], ["O", 0.2854, 0.2907, 0.1077], ["O", 0.2823, 0.1028, 0.8662], ["Al", 0.7827, 0.4355, 0.7598], ["Hf", 0.2609, 0.6458, 0.7888], ["O", 0.5006, 0.3829, 0.9937], ["Al", 0.452, 0.8235, 0.735], ["Al", 0.0528, 0.5547, 0.976], ["O", 0.8753, 0.3493, 0.8496]]}, "run_times": ["r²SCAN and HSE06 on the channel's crystal in our DFT code (4 atoms): 11 s on 16 vCPUs (Intel Xeon).", "melt and quench of the insulator on the channel with PET-MAD, 10 runs (294 atoms): 1,161 to 2,501 s each on 16 vCPUs (AMD EPYC).", "r²SCAN relaxation of the stack in our DFT code, 10 runs (384 atoms): 288 to 586 s each on 16 vCPUs (AMD EPYC, Intel Xeon).", "melt, quench and vibrations of the glass with PET-MAD, on its energy's gradient, 6 runs (117 atoms): 4,605 to 6,360 s each on 4 vCPUs (AMD EPYC).", "r²SCAN relaxation of the glass in our DFT code, 6 runs (117 atoms): 74 to 332 s each on 16 vCPUs (AMD EPYC).", "levels of the glass in our DFT code, once with HSE06 and twice with dielectric-dependent PBE0, 6 runs (117 atoms): 200 to 386 s each on 16 vCPUs (AMD EPYC)."]}